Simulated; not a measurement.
{"formula": "AgIrF7", "space_group": "Pnma", "property": "effective masses", "method": {"name": "r²SCAN without spin–orbit coupling or phonons, as the bare bands' conductivity masses, averaged over each edge's carriers at 300 K", "program": "The DFT code and BoltzTraP2 26.3.1", "known_error": "We have no test on magnets or on bands as narrow as its holes', whose masses depend strongly on the functional, and whose real carriers often hop as small polarons."}, "notes": ["A carrier's mass is the harmonic mean over directions.", "The distance to the next band is the least at one k-point, among the states within 0.1 eV of the edge.", "Spin–orbit coupling on its heavy atoms can change the masses markedly.", "The moments are held in their order, which a real crystal may have lost at 300 K. Another order, even of nearly the same energy, can halve or double a heavy mass.", "Coordinates of k are in the reciprocal axes of the conventional cell.", "The remaining notes are on the crystal's structure and ground state.", "The magnetic orders were compared without spin–orbit coupling, which is strong on Ir, and can change which is lowest.", "r²SCAN can choose the wrong magnetic order, or give one to a crystal that really has none."], "caution": "Some of these results are doubtful; see the notes after them.", "structure": {"cell": {"a": 7.891, "b": 7.078, "c": 10.388}, "sites": [["Ag", "4c", 0.1497, 0.25, 0.245], ["Ir", "4c", 0.3057, 0.25, 0.5587], ["F", "4c", 0.0209, 0.25, 0.0154], ["F", "4c", 0.0945, 0.25, 0.6317], ["F", "4c", 0.4012, 0.25, 0.2039], ["F", "8d", 0.119, 0.5657, 0.1793], ["F", "8d", 0.2352, 0.0674, 0.4365]], "relaxed_in": "r²SCAN", "starting_structure": "a calculated one from the Open Quantum Materials Database"}, "values": {"electron_mass_mₑ": 0.84, "electron_masses_by_direction_mₑ": {"along a": 0.57, "along c": 0.67, "along b": 3.0}, "electron_density_of_states_mass_mₑ": 0.92, "effective_density_of_conduction_states_at_300_K_per_cm3": 2.2e+19, "conduction_bottom_at": "zone-boundary point k = (0.5, 0, 0)", "distance_to_the_next_conduction_band_of_its_spin_eV": 0.25, "hole_mass_mₑ": 4.3, "hole_masses_by_direction_mₑ": {"along c": 2.0, "along b": 6.9, "along a": 17}, "hole_density_of_states_mass_mₑ": 9.0, "effective_density_of_valence_states_at_300_K_per_cm3": 6.7e+20, "valence_top_at": "near k = (0.03, 0.22, 0)", "distance_to_the_next_valence_band_of_its_spin_eV": 0.0}, "ground_state": {"method": "r²SCAN", "program": "dft", "energy_above_hull_meV_per_atom": 7, "magnetic_order": "antiferromagnetic"}, "notes_on_the_results": {"notes": ["The valence band comes within 0.02 eV of its top at the zone-boundary point k = (0.5, 0, 0) too.", "The gap of these bands, 0.20 eV, is well under HSE06's, 1.56, so their edges may be other states than the real ones, or have other shapes.", "The remaining notes are on the crystal's structure and ground state.", "The crystal's relaxation moved far from the starting structure.", "The ground state's band edges weren't searched for again with spin–orbit coupling, so its gap with that may be too wide.", "Without a U, the gap in r²SCAN of a compound with moments on an open d shell can be several times too narrow."]}, "run_times": {"this_property": ["r²SCAN single point with band energies, 9 runs (36 atoms, 72 k-points, spin-polarised): from 40 s (bands at 9 k-points) to 6.0 min (bands at 158 k-points) on 16 vCPUs, summing to 26 min.", "BoltzTraP2, band interpolation and Boltzmann transport (36 atoms, 20 bands, 401 irreducible k-points): 15 s on 4 vCPUs (Intel Xeon).", "Together these used 6.9 vCPU-hours."]}}